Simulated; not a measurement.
{"formula": "Ba2Ag5Zn5", "space_group": "Amm2", "property": "orbital make-up of the electronic states", "method": {"name": "r²SCAN, with Löwdin's projections of the states", "program": "our DFT code", "known_error": "In our tests on 61 crystals, our DFT code and VASP agreed within 0.05 eV on a centre and 1 point on a share nine times in ten, but another choice of orbitals often changes a share by 10 to 60% of itself, and typically moves a centre by 0.1 eV, or by 0.3 for an early metal's d and 0.7 for a metal's p."}, "notes": ["Our DFT code projects the states on free atoms' orbitals, made orthogonal by Löwdin's method, and our own script averages over energy, so counts and shares are approximate.", "A shell's centre is the mean energy of the middle 80% of its filled states, over all its element's atoms, and its marks are the means around their 10% and 90% points. Its count includes its share of the bonds, so a formally empty shell has one too.", "In our tests against measurement (in arXiv:1505.05245 and arXiv:2007.11150), r²SCAN put the d states of Zn and Cd 1.6 to 3.2 eV too high.", "Energies are from the Fermi level, and states are counted down to −12 eV, or −17 for Ba 5p and Zn 3d. A shell may have gaps between its marks, so its centre is a mean and needn't be a level. Weight in a distant band can pull a mark far out, and the centre too.", "Densities of states are of both spins, and are converged to about 5%, except beside narrow peaks and in dips. Those at the Fermi level are averaged over about 0.1 eV, so beside a steep edge they take in its tail.", "The empty d shell of Ba is projected on for the shares, and not for the counts.", "The d shell of Ba is wide enough to take in part of the neighbours' states, so its weight at the Fermi level can be too high.", "These states are calculated without spin–orbit coupling, which would split Ba 5p."], "caution": "Some of these results are doubtful; see the notes after them.", "values": {"filled_shells": {"Ba 5p": {"electrons_per_atom": 6.0, "centre_eV": -14.13, "lower_mark_eV": -14.3, "upper_mark_eV": -14.0}, "Ag 4d": {"electrons_per_atom": 9.9, "centre_eV": -5.13, "lower_mark_eV": -6.1, "upper_mark_eV": -4.4}, "Zn 3d": {"electrons_per_atom": 10.0, "centre_eV": -7.55, "lower_mark_eV": -7.9, "upper_mark_eV": -6.9}}, "states_at_the_fermi_level_per_eV_per_atom": 0.48, "mean_states_per_eV_per_atom_in_ranges_from_the_fermi_level": {"−1.5 to 0 eV": 0.32, "−0.3 to 0 eV": 0.4, "0 to 0.3 eV": 0.46, "0 to 1.5 eV": 0.41}, "shares_at_the_fermi_level_percent": {"Ba 5d": 35, "Ag 4d": 4, "Zn 3d": 1, "the rest": 61}, "states_at_the_fermi_level_per_eV_per_atom_of_its_element": {"Ba 5d": 1.0, "Ag 4d": 0.042, "Zn 3d": 0.008}}, "structure": {"cell": {"a": 5.367, "b": 10.822, "c": 8.877}, "sites": [["Ba", "2a", 0, 0, 0], ["Ba", "2b", 0.5, 0, 0.3456], ["Ag", "2a", 0, 0, 0.6078], ["Ag", "4d", 0, 0.1955, 0.3942], ["Ag", "4e", 0.5, 0.1866, 0.9374], ["Zn", "2b", 0.5, 0, 0.7366], ["Zn", "8f", 0.253, 0.2091, 0.6654]], "relaxed_in": "r²SCAN", "starting_structure": "a calculated one, made by putting other elements into a structure from the Materials Project or the Crystallography Open Database and relaxing it with the learned potential PET-OMat"}, "ground_state": {"method": "r²SCAN", "program": "our DFT code", "energy_above_hull_meV_per_atom": 5, "magnetic_order": "none"}, "notes_on_the_results": {"notes": ["Within 1.5 eV of the Fermi level the density of states, per eV and atom and averaged over about 0.1 eV, is highest (0.54) at +0.45 eV. It stays above half of that from −0.78 to +1.28 eV. Within 1.5 eV of the Fermi level it is lowest (0.25) at −0.90 eV.", "The rest of the states lies in shells that aren't named, such as most elements' outer s, or in no orbital, as between the atoms. At the Fermi level it is so large that the named shells are a poor description. Most metals' empty p shells aren't projected on, so their neighbours' counts and shares take in part of that weight."]}, "run_times": {"this_property": ["Our DFT code, r²SCAN single point with density of states, 2 runs (12 atoms, 175 k-points, 1,200-point k-mesh for the density of states): 66 to 90 s each on 16 vCPUs (AMD EPYC).", "Of these, the runs added for the analysis of the shells (methods run: r²SCAN) used 24 vCPU-minutes.", "Of these, the runs added for the analysis of the Fermi level (methods run: r²SCAN) used 18 vCPU-minutes.", "A calculation may also rest on runs that weren't added for it."]}}